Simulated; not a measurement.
{"formula": "Sr8CrRh3O16", "space_group": "I-42m", "property": "dielectric response", "method": {"name": "PBEsol+U (U = 2.8 eV on Cr and 3.5 eV on Rh) perturbation theory, at 0 K", "program": "dft", "known_error": "In our tests of PBEsol on magnetic insulators, nearly all with a U, the electronic permittivity was typically 17% above the measured one (17 crystals, whose mean errors ran from 5 to 40%), and the static one typically 15% off, mostly too high, and at worst by about 43% (19, many measured at room temperature), but no tested crystal had a moment on a 4d or 5d metal."}, "notes": ["HSE06, or a U, can also open a gap in a crystal that is really a metal, and an insulator's response then doesn't apply to it.", "The remaining notes are on the crystal's structure and ground state.", "Without a U, r²SCAN can turn an insulating oxide or halide with moments into a metal.", "r²SCAN can give a metal moments that are too large, or that the real one lacks, and can choose the wrong order."], "caution": "Some of these results are doubtful; see the notes after them.", "values": {"static_permittivity": null, "electronic_permittivity": null, "ionic_permittivity": null, "refractive_index": null, "principal_refractive_indices": null, "birefringence": null, "reflectance_below_the_gap": null, "electronic_polarisability_Å3_per_formula_unit": null, "static_permittivity_tensor": null, "electronic_permittivity_tensor": null, "born_charges_e": null, "infrared_active_frequencies_cm-1": null, "permittivity_that_each_adds": null, "other_optical_frequencies_cm-1": null, "highest_polar_longitudinal_frequency_cm-1": null}, "structure": {"cell": {"a": 5.422, "c": 25.613}, "sites": [["Sr", "4e", 0, 0, 0.1743], ["Sr", "4e", 0, 0, 0.3247], ["Sr", "8h", 0, 0.5, 0.0721], ["Cr", "2a", 0, 0, 0], ["Rh", "2b", 0, 0, 0.5], ["Rh", "4d", 0, 0.5, 0.25], ["O", "4e", 0, 0, 0.0776], ["O", "4e", 0, 0, 0.42], ["O", "8h", 0, 0.5, 0.1693], ["O", "8i", 0.2003, 0.2003, 0.2497], ["O", "8i", 0.2455, 0.2455, 0]], "relaxed_in": "r²SCAN", "starting_structure": "a guess, made by putting other elements into another crystal's structure, and relaxing or resizing it with learned potentials"}, "ground_state": {"method": "r²SCAN", "program": "dft", "energy_above_hull_meV_per_atom": 5, "magnetic_order": "ferrimagnetic", "kind_of_order_is_decided_in_this_method": false}, "notes_on_the_results": {"notes": ["Those differ slightly, which adds to the error of any difference between the runs, and can by itself fail a check.", "No permittivity is given. In r²SCAN the gap is under 0.3 eV, so the crystal was relaxed again in PBEsol+U, with a U of 2.8 eV on Cr and 3.5 eV on Rh. These results are for that crystal, and the structure that is given is the one from which it began. The new cell is 1.4% smaller, with the space group I222. Any axes, sites and symmetries in these results are that group's. In PBEsol+U the crystal has no gap, so it screens a steady field completely.", "The crystal has no gap in r²SCAN, and a separate run found one of 0.94 eV in HSE06. That gap is from a start with the d or f orbitals filled another way, which ends 12 meV per atom below the usual start, with no atom moved. A run from such a start needn't keep the magnetic order.", "The remaining notes are on the crystal's structure and ground state.", "The magnetic order is undecided, since the lowest states are too close to rank with confidence.", "The ground state leaves out spin–orbit coupling, which is strong on Rh, and can change or remove the moments, and with them the order and any gap."]}, "run_times": {"this_property": ["r²SCAN+U single point, 4 runs (28 atoms, 25 k-points, spin-polarised): 43 to 60 s each on 4 vCPUs (Intel Xeon), summing to 3.4 min.", "r²SCAN+U single point (28 atoms, 243 k-points, spin-polarised): 56 s on 16 vCPUs (Intel Xeon).", "r²SCAN+U search for the lowest filling of the orbitals (28 atoms, 9 k-points, spin-polarised, light settings): 4.3 min on 4 vCPUs (Intel Xeon).", "r²SCAN+U relaxation (28 atoms, 100 k-points, spin-polarised, 5 steps): 68 s on 16 vCPUs (Intel Xeon).", "PBEsol+U single point, 13 runs (28 atoms, 25 k-points, spin-polarised): 34 to 67 s each on 4 vCPUs (Intel Xeon), summing to 11 min.", "PBEsol+U search for the lowest filling of the orbitals, 2 runs (28 atoms, 9 k-points, spin-polarised, light settings): 6.1 to 10 min each on 4 vCPUs (Intel Xeon).", "PBEsol+U single point, 2 runs (28 atoms, 25 k-points, spin-polarised): 1.9 to 10 min each on 4 vCPUs (Intel Xeon).", "PBEsol+U relaxation, 4 runs (28 atoms, spin-polarised): from 55 s (100 k-points, 2 steps) to 2.1 min (243 k-points, 3 steps) on 16 vCPUs (Intel Xeon), summing to 6.7 min.", "PBEsol+U single point with band energies, 2 runs (28 atoms, 243 k-points, spin-polarised): 56 s (bands at 8 k-points) and 2.3 min (bands at 110 k-points) on 16 vCPUs (Intel Xeon).", "Together these used 6.3 vCPU-hours."]}}